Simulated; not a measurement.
{"formula": "Tb4CoCd", "space_group": "F-43m", "property": "optical response and colour of a metal", "method": {"name": "r²SCAN", "program": "our DFT code", "known_error": "In our tests on 21 metals, its reflectance near 633 nm missed the measured one by 4 percentage points in the median, but by 19 to 28 in copper, TiN and AuAl₂, and in an earlier test by 38 in VN."}, "notes": ["The spectrum is that of independent particles, without local fields or spin–orbit coupling. The free electrons' damping isn't calculated, but taken as 0.1 eV. The transitions between bands are smeared by 0.1 eV, and their lifetimes, which would smooth peaks and dips, are left out.", "A reflectance is a flat surface's at normal incidence, and the colour is that of its mirror reflection in daylight. They and ε are means over polarisations. The film is free-standing and has that mean ε, and the sunlight is AM1.5G. The sphere is far smaller than the wavelength, and a value for a range is a mean over photon energy. The dip is the lowest clear local minimum from 390 to 750 nm, and its place is only rough.", "The 4f electrons of Tb are held in the core, so every transition from or to them is missing.", "The lowest plasmon is taken as the first energy at which ε₁ rises through zero with an ε₂ under 2, or under 5 if that zero is sharp. The strongest peak of energy loss can lie far higher. Over 8 eV ε₁ often grazes zero, so the plasmon can be many eV wide, and another zero could have counted. Its energy hasn't been tested against measurement.", "The remaining notes are on the crystal's structure and ground state.", "Tb is calculated as trivalent, with its 4f electrons held in the core, so their moment and levels are left out. Its PAW file is pslibrary's, regenerated with an added f projector that was set by agreement with VASP."], "structure": {"cell": {"a": 13.395}, "sites": [["Tb", "16e", 0.0965, 0.0965, 0.0965], ["Tb", "24f", 0.3109, 0, 0], ["Tb", "24g", 0.5613, 0.25, 0.25], ["Co", "16e", 0.8905, 0.8905, 0.8905], ["Cd", "16e", 0.3297, 0.3297, 0.3297]], "relaxed_in": "r²SCAN", "starting_structure": "a calculated one from the Materials Project"}, "values": {"unscreened_plasma_energy_of_free_electrons_eV": 1.8, "lowest_plasmon_eV": 12.22, "interband_onset_eV": null, "reflectance_percent": {"450 nm": 61, "550 nm": 56, "633 nm": 52, "650 nm": 53}, "permittivity_at_633_nm": {"ε1": 0.75, "ε2": 19}, "dip_in_reflectance": {"wavelength_nm": 620, "reflectance_percent": 52}, "interband_ε2": {"0.5 eV": 79, "0.75 eV": 52, "1 eV": 44, "1.25 eV": 34, "1.5 eV": 25, "2 eV": 20, "3 eV": 12, "5 eV": 4.8}, "colour_CIELAB": {"L*": 79, "a*": -1, "b*": -5, "C*": 5}, "sunlight_absorbed_by_an_opaque_piece_percent": 40, "daylight_through_a_10_nm_film_percent": 21, "absorption_of_a_small_sphere_in_water_um2_per_um3": {"400 to 700 nm": 14, "700 to 1350 nm": 5.1}, "mean_interband_ε2_from_800_to_2500_nm": 44}, "ground_state": {"method": "r²SCAN", "program": "our DFT code", "energy_above_hull_meV_per_atom": 0, "magnetic_order_without_4f_moments": "none"}, "notes_on_the_results": {"notes": ["The mean ε₁ first rises through zero at 1.92 eV, but with an ε₂ of 19 that is too damped to count as a plasmon. The lowest zero that is sharp, or has little loss, is the plasmon at 12.22 eV.", "Up to 8 eV, the mean ε₂ of the transitions between bands has a local peak of 6.2 at 5.9 eV. It is already over 1 at 0.3 eV, the lowest energy that is looked at, so no onset is given. A clear window, in which it stays under 1 just above the plasmon, is looked for only where the plasmon lies under 5 eV.", "The absorption of a small sphere of it in water has no strong, clear peak between 0.5 and 5 eV, but rises to 107 μm² per μm³ by 5 eV. The sphere's plasmon needs ε₁ near −3.5 and a small ε₂."]}, "run_times": {"this_property": ["Our DFT code, r²SCAN single point with independent-particle optics (24 atoms, 5×5×5 k-mesh, 430 bands, k·p interpolation between the k-points): 4.8 min on 4 vCPUs (AMD EPYC)."]}}